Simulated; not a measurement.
{"formula": "Sr2Ir2CuSi3", "space_group": "Amm2", "property": "Mössbauer parameters", "of": {"nucleus": "193Ir"}, "method": {"name": "r²SCAN", "program": "dft", "known_error": "These runs use's own PAW data, which differ from the ground state's."}, "notes": ["Spin–orbit coupling is left out, which can move the gradients at and beside Ir. In our tests it moved some heavy elements' by next to nothing, and Bi's in Bi₂Se₃ by over half."], "structure": {"cell": {"a": 4.158, "b": 4.248, "c": 17.134}, "sites": [["Sr", "2a", 0, 0, 0], ["Sr", "2b", 0.5, 0, 0.2019], ["Ir", "2a", 0, 0, 0.3508], ["Ir", "2b", 0.5, 0, 0.8514], ["Cu", "2a", 0, 0, 0.6355], ["Si", "2a", 0, 0, 0.7802], ["Si", "2b", 0.5, 0, 0.4222], ["Si", "2b", 0.5, 0, 0.567]], "relaxed_in": "r²SCAN", "starting_structure": "a calculated one, made by putting other elements into a structure from the Materials Project or the Crystallography Open Database and relaxing it with the learned potential PET-OMat"}, "values": {"sites": {"Ir1": {"isomer_shift_mm_per_s": -0.09, "quadrupole_splitting_mm_per_s": 1.13, "Vzz_1e21_V_per_m2": 7.31, "asymmetry": 0.09, "Vzz_axis": "along c"}, "Ir2": {"isomer_shift_mm_per_s": -0.1, "quadrupole_splitting_mm_per_s": 1.28, "Vzz_1e21_V_per_m2": 8.32, "asymmetry": 0.06, "Vzz_axis": "along c"}}, "mean_isomer_shift_mm_per_s": -0.09}, "ground_state": {"method": "r²SCAN", "program": "dft", "energy_above_hull_meV_per_atom": null, "magnetic_order": "none"}, "notes_on_the_results": {"notes": ["The parameters are for atoms at rest. Velocities are for the γ ray of 73 keV. The splitting has the sign of eQVzz, for the ground level's tabulated quadrupole moment Q of +751 mb (Stone, IAEA, INDC(NDS)-0833, 2021). A site's number counts its element's sites in the structure's order.", "By Löwdin's projections in the DFT code, Ir1's d orbitals hold 8.10 electrons, and dxy + dx²−y² − (dxz + dyz)/2 − dz² is −0.23, with z along the axis of Vzz; Ir2's d orbitals hold 8.10 electrons, and dxy + dx²−y² − (dxz + dyz)/2 − dz² is −0.27, with z along the axis of Vzz. These counts move charge from anions to cations, so they compare only between sites with like neighbours, and to about 0.03 electron. A positive imbalance makes Vzz more positive, but uneven p orbitals, which aren't counted, often outweigh it.", "The isomer shift is against Ir metal, from the density at the nucleus by a straight line that is fitted to the measured shifts of 7 sites. So few sites make the known error itself unsure, and five of them are complex ions, which we calculated in salts of our own choice.", "The remaining notes are on the crystal's structure and ground state.", "We don't give the energy above the hull, which is in doubt."]}, "run_times": {"this_property": ["r²SCAN single point with electric field gradients (8 atoms, 2,700 k-points): 1.9 min on 4 vCPUs (Intel Xeon).", "r²SCAN single point with electric field gradients on a coarser k-mesh as a check (8 atoms, 1,200 k-points): 64 s on 4 vCPUs (Intel Xeon).", "r²SCAN single point (8 atoms, 576 k-points): 45 s on 4 vCPUs (AMD EPYC).", "Together these used 15 vCPU-minutes."]}}